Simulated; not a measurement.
{"formula": "La3Ga4Ge", "space_group": "I4/mcm", "property": "electric field gradients and quadrupole couplings", "method": {"name": "r²SCAN", "program": "dft", "known_error": "In our tests on 74 crystals, 83 quadrupole couplings of various elements lay typically 10% from the measured ones, and within 25% four times in five, though small ones can be far off."}, "notes": ["The gradients are for atoms at rest. Vzz is the tensor's principal value of largest size. A coupling is the size of eQVzz/h, for the isotope's tabulated quadrupole moment Q (Stone, IAEA, INDC(NDS)-0833, 2021). A site's number counts its element's sites in the structure's order."], "caution": "Some of these results are doubtful; see the notes after them.", "structure": {"cell": {"a": 8.236, "c": 11.733}, "sites": [["La", "4a", 0, 0, 0.25], ["La", "8h", 0.1617, 0.6617, 0], ["Ga", "16l", 0.1419, 0.6419, 0.2983], ["Ge", "4c", 0, 0, 0]], "relaxed_in": "r²SCAN", "starting_structure": "a guess, made by putting other elements into another crystal's structure, and relaxing or resizing it with learned potentials"}, "values": {"sites": {"La1": {"Vzz_1e21_V_per_m2": -4.12, "asymmetry": 0.0, "isotope": "139La", "quadrupole_coupling_size_MHz": 20.5, "highest_NQR_line_MHz": 4.4}, "La2": {"Vzz_1e21_V_per_m2": 12.2, "asymmetry": 0.77, "isotope": "139La", "quadrupole_coupling_size_MHz": 60.9, "highest_NQR_line_MHz": 12.2}, "Ga": {"Vzz_1e21_V_per_m2": -3.82, "asymmetry": 0.71, "Vzz_axis": "at right angles to c", "isotope": "69Ga", "quadrupole_coupling_size_MHz": 15.8, "highest_NQR_line_MHz": 8.54}, "Ge": {"Vzz_1e21_V_per_m2": 2.07, "asymmetry": 0.0, "isotope": "73Ge", "quadrupole_coupling_size_MHz": 9.83, "highest_NQR_line_MHz": 1.64}}}, "ground_state": {"method": "r²SCAN", "program": "dft", "energy_above_hull_meV_per_atom": 94, "magnetic_order": "none"}, "notes_on_the_results": {"notes": ["By Löwdin's projections, Ga's p orbital along the axis of Vzz holds 0.76 electrons, and the two across it 0.71 each on average. These counts move charge from anions to cations, so they compare only between sites with like neighbours, and to about 0.03 electron. In our tests an imbalance of under 0.2 electron followed the gradient poorly.", "At La1, La2 and Ge, a coarser mesh of k-points may change the gradient by up to a quarter, or by 0.04 × 10²¹ V/m² where it is small."]}, "run_times": {"this_property": ["r²SCAN single point with electric field gradients (16 atoms, 8×8×8 k-mesh): 25 s on 16 vCPUs (Intel Xeon).", "r²SCAN single point with electric field gradients (16 atoms, 6×6×6 k-mesh): 54 s on 4 vCPUs (Intel Xeon).", "r²SCAN single point (16 atoms, 6×6×6 k-mesh): 71 s on 4 vCPUs (Intel Xeon).", "Together these used 15 vCPU-minutes."]}}